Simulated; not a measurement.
{"material": "amorphous SiO₂/largely crystalline HfO₂ with an oxide layer of 75% Nd and 25% Dy", "family": "dipole layers between amorphous silica and largely crystalline hafnia", "design": {"dopant": "Dy", "codopant": "Nd", "share": 75}, "added_cations_1e14_per_cm2": {"Dy": 1.81, "Nd": 5.44}, "method": "Learned potentials made this structure. NEP89 quenched the two films, and PET-MAD relaxed them, and then, with every mass set to 25 u, melted the middle of the stack at 5000 K, held it at 3200 K for 4.5 ps, cooled it to 1400 K in 9 ps and then to 100 K, and relaxed it. r²SCAN in our DFT code at 500 eV (PAW, Γ point, dipole correction) then relaxed it for up to 12 steps, towards 0.12 eV/Å. Atoms tagged 0 stayed where the potentials put them, and those tagged 2 moved as one body. The undoped stacks' and crystalline oxides' values were calculated beforehand in our DFT code, with the same PAW files. A threshold shift is the vacuum step of a blank, which is the same stack with a layer of HfO₂, less this stack's. The learned potential is poor for open 4f shells, so it melted Y in place of Dy, and only the DFT relaxation tells the two apart. There Dy is trivalent, with its 4f electrons held in the core, so their levels are left out of the gap. The learned potential is poor for open 4f shells, so it melted La in place of Nd, and only the DFT relaxation tells the two apart. There Nd is trivalent, with its 4f electrons held in the core, so their levels are left out of the gap.", "check_against_measurements": "This method missed its check: for six elements, differences between mean shifts were 0.32 V off, where 0.25 was allowed and predicting no change gives 0.44. That supports a large change's direction, and not its size. The other quantities are unchecked. Measured with Dy alone, in other stacks: about −0.25 V from a 1 nm cap, of which an unknown share reached the interface (Van Elshocht et al., Journal of Vacuum Science and Technology B 27, 209, 2009). No measured shift was compared for Nd.", "limits": "There is no silicon channel, gate metal or fixed charge, and the layer was put at the interface by hand. The potentials have no explicit long-range electrostatics. PET-MAD's energies favour large dipoles more than r²SCAN's do, so it probably exaggerates differences between layers. The slab's free faces can set its gap. The melt's height is fixed by an assumed volume for each oxide, which the added thickness mostly repeats.", "note": "This is one small glass. Its step scatters from glass to glass by 0.6 to 1.2 V, depending on the layer, so only the mean of many is a prediction. A state's shares are as our DFT code divides it among the atoms, and another division would give other shares.", "caution": "Some of these results are doubtful; see the notes after them.", "zero_of_the_shifts": "The blank only adds HfO₂ to HfO₂, which should shift nothing, yet its vacuum step lies 0.26 ± 0.05 V from that of the stack with no layer, for an unknown cause. So the zero of these shifts is unsure by about that much, and those from the blank were mostly more negative than the measured ones.", "threshold_shift_of_all_cells_V": {"mean": -0.584, "standard_error": 0.072, "cells": 128, "mean_from_the_stack_with_no_layer": -0.319}, "r2SCAN": {"vacuum_step_hafnia_less_silica_eV": -2.169, "slab_gap_eV": 3.276, "highest_filled_state_shares": {"Si": 0.04, "O": 0.94, "Hf": 0.0, "Nd": 0.01, "Dy": 0.0}, "lowest_empty_state_shares": {"Si": 0.0, "O": 0.39, "Hf": 0.61, "Nd": 0.0, "Dy": 0.0}, "threshold_shift_V": 0.257, "largest_force_left_eV_per_angstrom": 0.467, "dopants": {"Dy": {"effective_coordination_number": 5.47, "oxygen_bond_angstrom": 2.268, "share_of_its_oxygens_on_Si": 0.45, "share_of_its_oxygens_on_Hf": 0.64}, "Nd": {"effective_coordination_number": 5.93, "oxygen_bond_angstrom": 2.389, "share_of_its_oxygens_on_Si": 0.45, "share_of_its_oxygens_on_Hf": 0.58}}, "Si_O_Si_bridges": 42, "oxygens_on_one_Si": 13, "O_O_bonds": 0}, "structure_from_the_learned_potentials": {"cell_angstrom": [10.5, 10.5, 29.0], "elements": "Si Si O O O O Si Si O Si Si Si O O Si O O O O O Si Si Si O Si Si O O Si Si O Si O O O O O Si Si O O O O O O O O O O O Si O Si O O O Si O O O Si O O O O O O O O Si Si O O O O O O O O Hf Hf O Hf Hf O O Hf O O Hf Hf O O O Hf O O O O O O O Hf O O Hf Hf Hf Hf O O Hf Hf O O O Hf Hf O O O O O O Hf O O Hf Hf O O O O Hf O O Hf O O O Hf O Hf O O O Nd Dy Dy Nd O Nd O O Nd O O Nd O O O O O Nd", "tags": "01010001011101111101010101100000111011110001101110110101101000011001101012222211222222211221121212121111111222211221222111212212121221111122111111111111111111111111", "positions_angstrom": [[0.085, 1.847, 6.073], [0.979, 8.064, 9.064], [5.733, 1.923, 8.735], [1.747, 3.81, 11.393], [9.48, 2.924, 5.441], [9.494, 8.159, 6.013], [8.336, 3.964, 6.068], [3.177, 8.475, 15.018], [6.788, 7.422, 5.783], [2.781, 2.779, 10.756], [6.959, 1.09, 9.362], [2.994, 0.48, 11.34], [6.843, 3.628, 5.494], [5.722, 6.146, 12.342], [5.431, 9.186, 10.287], [3.628, 1.997, 11.965], [4.367, 7.332, 14.381], [1.053, 8.962, 10.43], [8.656, 5.58, 5.964], [9.91, 0.643, 11.07], [0.212, 9.227, 6.364], [1.639, 4.875, 12.642], [4.4, 2.756, 8.34], [0.503, 5.939, 12.427], [8.275, 7.118, 6.444], [8.768, 7.413, 9.547], [4.205, 10.109, 10.774], [4.267, 8.167, 5.001], [3.259, 9.254, 5.752], [3.869, 7.798, 8.12], [1.657, 8.867, 5.64], [5.261, 3.991, 5.755], [4.93, 4.672, 14.29], [6.223, 8.607, 11.565], [3.421, 8.281, 16.635], [4.216, 2.88, 5.13], [7.375, 1.578, 10.88], [4.742, 4.166, 15.909], [6.966, 7.217, 12.03], [3.693, 3.449, 9.612], [1.594, 2.156, 5.524], [10.28, 0.24, 5.877], [2.362, 7.375, 8.548], [4.821, 7.976, 9.408], [9.803, 8.192, 18.37], [8.092, 7.309, 8.065], [8.336, 1.351, 8.579], [2.208, 1.354, 10.168], [6.314, 4.318, 16.351], [3.715, 9.208, 7.322], [8.963, 1.959, 11.197], [8.965, 8.946, 10.063], [5.203, 6.975, 5.68], [7.854, 6.693, 10.71], [8.313, 3.641, 7.649], [8.908, 2.37, 12.737], [10.139, 9.528, 11.06], [0.012, 2.103, 7.674], [10.326, 6.913, 9.293], [4.516, 6.73, 7.12], [3.172, 1.799, 5.801], [5.078, 5.465, 5.055], [3.427, 1.845, 7.412], [3.105, 5.621, 12.684], [9.507, 3.09, 10.109], [3.462, 0.288, 5.244], [4.916, 3.97, 7.367], [2.128, 10.446, 12.525], [6.446, 10.058, 9.382], [9.313, 2.744, 8.542], [4.481, 5.996, 13.395], [0.502, 9.185, 7.982], [0.123, 5.869, 16.41], [4.402, 4.202, 22.186], [1.925, 2.447, 23.944], [4.734, 5.952, 23.998], [9.984, 2.445, 23.998], [1.925, 5.949, 23.944], [4.233, 0.369, 18.164], [9.449, 6.264, 17.941], [3.291, 9.449, 22.471], [7.174, 9.45, 23.942], [5.879, 7.698, 23.572], [0.628, 4.194, 23.573], [4.402, 0.7, 22.187], [1.874, 7.7, 21.985], [0.627, 7.696, 23.572], [1.005, 2.239, 19.626], [6.788, 0.547, 17.918], [0.63, 0.695, 23.573], [8.542, 9.448, 22.47], [9.46, 4.253, 18.361], [3.823, 5.944, 20.42], [9.654, 0.696, 22.186], [5.593, 0.336, 19.654], [7.124, 7.695, 21.985], [9.152, 2.536, 16.057], [1.925, 9.447, 23.944], [9.287, 9.438, 20.52], [7.176, 5.951, 23.945], [4.457, 4.205, 18.49], [4.072, 9.353, 20.247], [5.271, 4.032, 20.246], [6.242, 2.319, 19.787], [6.653, 9.072, 19.507], [0.284, 8.05, 20.149], [0.127, 4.024, 20.011], [3.29, 5.951, 22.471], [5.877, 0.698, 23.573], [4.733, 9.448, 23.997], [7.172, 2.447, 23.942], [2.814, 9.278, 18.398], [0.0, 0.829, 16.528], [9.985, 5.946, 23.996], [1.874, 4.198, 21.988], [3.771, 10.002, 14.799], [8.541, 2.445, 22.472], [8.541, 5.946, 22.47], [4.731, 2.452, 23.999], [6.468, 5.743, 20.034], [1.288, 9.802, 19.779], [7.776, 7.419, 13.384], [9.652, 4.194, 22.187], [7.745, 7.043, 17.358], [3.291, 2.45, 22.47], [7.124, 0.698, 21.986], [9.1, 2.492, 20.403], [5.876, 4.2, 23.574], [0.037, 4.019, 15.582], [7.122, 4.2, 21.988], [1.244, 2.537, 16.395], [1.874, 0.7, 21.986], [9.652, 7.697, 22.183], [5.538, 7.463, 20.21], [1.672, 4.624, 18.831], [4.784, 7.269, 18.4], [7.975, 9.269, 17.676], [9.378, 0.634, 18.317], [4.403, 7.7, 22.184], [9.984, 9.446, 23.997], [10.293, 0.721, 20.088], [9.098, 4.816, 14.478], [3.164, 5.884, 18.427], [1.917, 7.467, 18.918], [1.415, 3.976, 14.019], [0.243, 0.72, 14.56], [8.604, 0.079, 13.858], [5.393, 0.413, 16.043], [5.686, 7.024, 16.442], [10.13, 7.179, 14.034], [3.804, 5.402, 16.451], [7.785, 2.691, 18.026], [10.003, 6.091, 20.091], [1.739, 8.077, 14.529], [2.363, 1.464, 14.211], [4.215, 2.627, 15.955], [9.076, 9.818, 16.064], [7.344, 3.547, 14.089], [6.786, 1.356, 14.691], [6.446, 9.022, 16.32], [9.866, 9.038, 12.553], [1.693, 0.041, 17.284], [3.723, 2.56, 20.454], [2.83, 2.43, 18.23]]}, "structure_after_r2SCAN": {"cell_angstrom": [10.5, 10.5, 29.0], "elements": "Si Si O O O O Si Si O Si Si Si O O Si O O O O O Si Si Si O Si Si O O Si Si O Si O O O O O Si Si O O O O O O O O O O O Si O Si O O O Si O O O Si O O O O O O O O Si Si O O O O O O O O Hf Hf O Hf Hf O O Hf O O Hf Hf O O O Hf O O O O O O O Hf O O Hf Hf Hf Hf O O Hf Hf O O O Hf Hf O O O O O O Hf O O Hf Hf O O O O Hf O O Hf O O O Hf O Hf O O O Nd Dy Dy Nd O Nd O O Nd O O Nd O O O O O Nd", "tags": "01010001011101111101010101100000111011110001101110110101101000011001101012222211222222211221121212121111111222211221222111212212121221111122111111111111111111111111", "positions_angstrom": [[0.085, 1.847, 6.073], [0.985, 8.069, 9.063], [5.733, 1.923, 8.735], [1.842, 3.74, 11.506], [9.48, 2.924, 5.441], [9.494, 8.159, 6.013], [8.336, 3.964, 6.068], [3.384, 8.529, 14.874], [6.788, 7.422, 5.783], [2.864, 2.756, 10.778], [6.958, 1.11, 9.394], [3.093, 0.451, 11.348], [6.843, 3.628, 5.494], [5.844, 5.977, 12.274], [5.507, 9.116, 10.325], [3.777, 1.972, 11.94], [4.529, 7.342, 14.23], [1.042, 8.95, 10.446], [8.656, 5.58, 5.964], [9.839, 0.586, 11.199], [0.212, 9.227, 6.364], [1.843, 4.751, 12.805], [4.4, 2.756, 8.34], [0.831, 5.937, 12.637], [8.275, 7.118, 6.444], [8.8, 7.37, 9.529], [4.285, 10.022, 10.856], [4.267, 8.167, 5.001], [3.259, 9.254, 5.752], [3.869, 7.798, 8.12], [1.657, 8.867, 5.64], [5.261, 3.991, 5.755], [5.524, 4.852, 14.595], [6.316, 8.451, 11.556], [3.829, 8.336, 16.462], [4.216, 2.88, 5.13], [7.39, 1.662, 10.89], [5.154, 4.063, 16.244], [7.082, 7.06, 12.006], [3.703, 3.468, 9.61], [1.594, 2.156, 5.524], [10.28, 0.24, 5.877], [2.362, 7.375, 8.548], [4.851, 7.97, 9.39], [10.068, 7.993, 18.25], [8.092, 7.309, 8.065], [8.339, 1.358, 8.604], [2.309, 1.328, 10.179], [6.77, 3.903, 16.531], [3.715, 9.208, 7.322], [8.983, 1.989, 11.187], [8.969, 8.884, 10.111], [5.203, 6.975, 5.68], [7.939, 6.571, 10.663], [8.313, 3.641, 7.649], [9.025, 2.48, 12.704], [10.128, 9.463, 11.114], [0.012, 2.103, 7.674], [10.355, 6.895, 9.264], [4.516, 6.73, 7.12], [3.172, 1.799, 5.801], [5.078, 5.465, 5.055], [3.427, 1.845, 7.412], [3.415, 5.211, 12.958], [9.584, 3.073, 10.096], [3.462, 0.288, 5.244], [4.916, 3.97, 7.367], [2.211, 10.493, 12.542], [6.494, 10.066, 9.466], [9.313, 2.744, 8.542], [4.767, 5.867, 13.48], [0.502, 9.185, 7.982], [0.351, 5.917, 16.418], [4.95, 4.025, 22.02], [2.473, 2.27, 23.778], [5.282, 5.775, 23.832], [10.532, 2.268, 23.833], [2.473, 5.772, 23.779], [4.606, 0.281, 18.101], [9.55, 6.119, 17.842], [3.839, 9.272, 22.305], [7.722, 9.274, 23.777], [6.427, 7.521, 23.407], [1.176, 4.017, 23.408], [4.95, 0.523, 22.021], [2.422, 7.523, 21.819], [1.175, 7.518, 23.406], [1.434, 2.07, 19.572], [7.131, 0.418, 17.781], [1.178, 0.518, 23.408], [9.09, 9.271, 22.305], [9.918, 4.058, 18.062], [4.301, 5.714, 20.251], [10.202, 0.519, 22.02], [5.991, 0.248, 19.54], [7.672, 7.518, 21.82], [9.454, 2.327, 15.896], [2.473, 9.27, 23.778], [9.694, 9.274, 20.359], [7.724, 5.774, 23.779], [4.842, 3.964, 18.187], [4.495, 9.206, 20.153], [5.689, 3.876, 19.996], [6.708, 2.202, 19.656], [7.049, 8.959, 19.376], [0.636, 7.857, 19.946], [0.493, 3.844, 19.798], [3.838, 5.774, 22.305], [6.425, 0.521, 23.407], [5.281, 9.271, 23.832], [7.72, 2.27, 23.777], [3.262, 9.129, 18.306], [0.428, 0.656, 16.436], [10.533, 5.769, 23.83], [2.422, 4.021, 21.822], [4.0, 10.05, 14.639], [9.089, 2.268, 22.306], [9.089, 5.769, 22.305], [5.279, 2.275, 23.833], [6.89, 5.592, 19.733], [1.676, 9.593, 19.669], [7.91, 7.127, 13.363], [10.2, 4.017, 22.021], [7.933, 7.018, 17.151], [3.839, 2.274, 22.305], [7.672, 0.52, 21.821], [9.51, 2.332, 20.214], [6.424, 4.022, 23.408], [0.269, 3.942, 15.748], [7.669, 4.023, 21.822], [1.536, 2.419, 16.453], [2.422, 0.524, 21.82], [10.2, 7.52, 22.018], [5.996, 7.341, 20.008], [2.076, 4.433, 18.702], [5.047, 7.275, 18.279], [8.284, 9.164, 17.434], [9.753, 0.478, 18.176], [4.951, 7.523, 22.018], [10.532, 9.269, 23.832], [10.721, 0.533, 19.915], [9.367, 4.812, 14.664], [3.5, 5.758, 18.358], [2.279, 7.314, 18.764], [1.561, 3.812, 14.135], [0.65, 0.716, 14.506], [9.032, 0.316, 13.818], [5.678, 0.396, 15.887], [5.867, 7.113, 16.187], [10.254, 7.153, 14.117], [4.166, 5.412, 16.455], [8.238, 2.433, 17.904], [10.26, 5.88, 19.961], [1.899, 8.13, 14.576], [2.68, 1.547, 14.145], [4.464, 2.6, 15.92], [9.468, 9.668, 15.9], [7.607, 3.565, 14.216], [7.074, 1.33, 14.62], [6.759, 9.036, 16.088], [9.892, 8.975, 12.621], [2.118, -0.055, 17.261], [4.217, 2.38, 20.273], [3.176, 2.218, 18.105]]}, "notes_on_the_results": {"known_limit": "Where our DFT code holds a lanthanide's 4f shell in the core, it uses pslibrary's PAW files with an added f projector. That projector was set by agreement with VASP, so a repeat in VASP isn't wholly independent. "}, "run_times": ["melt and quench of 2 cells with the learned potential PET-MAD, 64 runs (164 atoms): 2,217 to 6,336 s each on 4 vCPUs (AMD EPYC, Intel Xeon).", "r²SCAN relaxation in our DFT code, 128 runs (164 atoms): 153 to 1,060 s each on 16 vCPUs (AMD EPYC, Intel Xeon).", "HSE06 single point in our DFT code, 4 runs (164 atoms): 430 to 1,171 s each on 16 vCPUs (AMD EPYC, Intel Xeon)."]}